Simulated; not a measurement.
{"formula": "LaNi2B2C", "space_group": "I4/mmm", "property": "surface energy and work function", "of": {"face": "(0 0 1)", "terminations": ["B, with 2 Ni at 0.95 Å beneath it as cut", "LaC, with B at 1.49 Å beneath it as cut"]}, "method": {"name": "r²SCAN on a slab", "program": "dft", "known_error": "In our r²SCAN tests, work functions were 0.2 eV too low on average and up to 0.7 (37 faces of 16 crystals), and five elements' mean surface energies within 21% of measurement; compounds' are untested."}, "notes": ["The slab has no spin, so any moment that Ni would take up at the face is left out.", "The surface stress is rough: in our test on one face of a metal, it went from 0.8 to 1.9 N/m with the mesh and the thickness.", "The cut breaks 28.0 La–Ni (3.09 Å) and 7.0 B–C (1.49 Å) bonds per nm², besides 35.0 La–B (3.06 to 3.40 Å) contacts, for the two new faces together.", "The slab's two sides differ, so its energy and stress are their means, and any pair of numbers is in the order of the terminations.", "The slab is bare and stoichiometric. A learned potential (PET-OMat) chose its cut and starting positions, from which r²SCAN relaxed it, with its middle held. A reconstruction may have been missed, and no other thickness was tried."], "structure": {"cell": {"a": 3.779, "c": 9.775}, "sites": [["La", "2a", 0, 0, 0], ["Ni", "4d", 0, 0.5, 0.25], ["B", "4e", 0, 0, 0.3475], ["C", "2b", 0, 0, 0.5]], "relaxed_in": "r²SCAN", "starting_structure": "a calculated one from the Materials Project", "slab": {"atoms": 18, "thickness_A": 14.7, "surface_cell": {"a": 3.78, "b": 3.78, "gamma": 90.0}}}, "values": {"mean_surface_energy_J_per_m2": 1.84, "work_function_eV": [5.23, 1.94], "mean_tensile_surface_stress_averaged_over_directions_N_per_m": 2.6, "outer_atoms_move_out_from_slab_middle_A": [{"B": -0.46}, {"C": 0.01, "La": 0.06}]}, "ground_state": {"method": "r²SCAN", "program": "dft", "energy_above_hull_meV_per_atom": 3, "magnetic_order": "none"}, "run_times": {"this_property": ["The learned potential PET-OMat, first guess at the structure, which DFT may not use (6 atoms): 10 s on 4 vCPUs (AMD EPYC).", "The learned potential PET-OMat, screening and relaxations of candidate slabs, 3 runs (at most 112 atoms): from 41 s (1 face) to 4.8 min (12 faces) on 16 vCPUs (AMD EPYC), summing to 6.4 min.", "r²SCAN relaxation in a fixed cell, 3 runs (cell with vacuum, 5 steps): from 22 s (18 atoms, 100 k-points) to 61 s (48 atoms, 35 k-points) on 16 vCPUs (AMD EPYC), summing to 1.9 min.", "r²SCAN single point, 4 runs: from 15 s (18 atoms, 225 k-points, cell with vacuum) to 80 s (48 atoms, 80 k-points, cell with vacuum) on 16 vCPUs (AMD EPYC), summing to 2.8 min.", "r²SCAN single point, 2 runs (6 atoms): 40 s (3,150 k-points) and 72 s (3,080 k-points) on 4 vCPUs (AMD EPYC).", "Together these used 3.1 vCPU-hours.", "These runs were for 3 cuts of its faces together."]}}